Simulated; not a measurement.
{"formula": "HgPuI2", "space_group": "R3m", "property": "magnetic ordering temperature, exchange couplings and magnons", "method": {"name": "r²SCAN linear response, with a classical Monte Carlo", "program": "The DFT code and UppASD 6.0.2", "known_error": "Our tests had too few crystals with such spins to give its error, but a weak ferromagnet's temperature can be over ten times too high."}, "notes": ["These values belong to the calculated collinear order, which may well not be the real one, and another order would have others.", "The spins are turned slightly, with all the electrons free to relax, and the energy is mapped on E = −Σ J e·e over pairs of unit vectors, so a positive J favours parallel spins.", "The response is on a k-mesh of 784 points, with 52 empty bands and a smearing of 0.1 eV.", "The Curie–Weiss temperature is much rougher than an ordering temperature, and can have the wrong sign where couplings compete.", "The remaining notes are on the crystal's structure and ground state.", "A partly filled 5f shell has several states in r²SCAN, and a calculation can end in one that is up to 0.1 eV per atom above the lowest, with another gap and another ranking of the magnetic orders. In our tests, r²SCAN's volumes for metals with moments on plutonium ran from 6% too small to 10% too large.", "The ground state's moments on plutonium are the spins alone, without the orbital moments that spin–orbit coupling brings. The real moments on plutonium, and their order, may be quite different, and in many such metals they vanish.", "DFT can miss strong correlation in the 5f bands of plutonium, so the real states at the Fermi level may be quite different.", "Without a U, r²SCAN+rVV10 can turn an insulating oxide or halide with moments into a metal.", "r²SCAN+rVV10 can give a metal moments that are too large, or that the real one lacks, and can choose the wrong order."], "caution": "Some of these results are doubtful; see the notes after them.", "values": {"curie_temperature_K": null}, "structure": {"cell": {"a": 4.124, "c": 30.572}, "sites": [["Hg", "3a", 0, 0, 0], ["Pu", "3a", 0, 0, 0.1673], ["I", "3a", 0, 0, 0.568], ["I", "3a", 0, 0, 0.7666]], "relaxed_in": "r²SCAN+rVV10", "starting_structure": "a calculated one from the Alexandria database"}, "ground_state": {"method": "r²SCAN+rVV10", "program": "dft", "energy_above_hull_meV_per_atom": 136, "magnetic_order": "ferromagnetic", "kind_of_order_is_decided_in_this_method": false}, "notes_on_the_results": {"notes": ["Because of the f moments of Pu, none of the figures below is given as a value.", "An oxide or a halide without a gap is often a false metal, whose couplings can be far from the real crystal's.", "In this calculation it is a metal. Its spins are Pu 6.00 μB, with what they induce around them. Spin–orbit coupling is left out, and the functional describes the f moments of Pu badly, so what follows may be far from the truth.", "The chief couplings in meV, each with the first atom's number of such neighbours: Pu–Pu +40.9 (6 at 4.12 Å), +1.7 (6 at 7.14 Å), +2.3 (6 at 8.25 Å), +0.04 (6 at 10.47 Å).", "All of one atom's couplings add up to: Pu +269 meV. The model fades them out between 7 and 14 Å, and each sum is of the faded ones, though the chief couplings are given whole.", "In the model this order is stable against every small turn, so no spiral, canting or other order lies lower.", "In a classical Monte Carlo (UppASD) it orders at 553 K, against 1040 K in mean field. In one direction its order has next to no stiffness, since its layers or chains are hardly coupled or since couplings cancel, and a lone layer or chain of such spins never quite orders. So the Monte Carlo's figure is only an estimate: the temperature at which the order spreads across the finite sample that was simulated, or across one of its layers. Whether and where the real crystal orders would depend on its anisotropy and on quantum fluctuations, which are left out. The Curie–Weiss temperature is +1040 K.", "Magnons, by UppASD's linear spin-wave theory without anisotropy: their band is 129 meV wide, and the stiffness D of ħω = Dq² is 90 meV Å², the geometric mean of three principal values that run from 3.3 to 470. That is an exchange stiffness A of 1.4 pJ/m. The higher magnons would be broadened by the electrons' spin flips.", "The remaining notes are on the crystal's structure and ground state.", "The crystal's strongest bonds, judged by their lengths, formed layers before its relaxation, and now form a three-dimensional network.", "The magnetic order is undecided, since the lowest states are too close to rank with confidence.", "Spin–orbit coupling takes the ground state's density of states at the Fermi level from 0.35 to 0.09 per eV per atom."]}, "run_times": {"this_property": ["r²SCAN single point (4 atoms, 98 k-points, spin-polarised, light settings): 23 s on 4 vCPUs (Intel Xeon).", "r²SCAN single point with exchange couplings (4 atoms, 784 k-points, spin-polarised): 8.5 min on 16 vCPUs (Intel Xeon).", "UppASD, classical Heisenberg Monte Carlo temperature scan with the model's ground state and spin waves (1 spin and 39 couplings per cell, supercells of some thousands of spins): 35 s on 16 vCPUs (AMD EPYC).", "Together these used 2.5 vCPU-hours."]}}